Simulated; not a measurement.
{"formula": "KAl3(SO4)2(OH)6", "space_group": "R-3m", "property": "sound speeds, the Debye temperature, and rough estimates of the thermal conductivity", "method": {"name": "Christoffel's equation for sound, starting from the crystal as relaxed in optB88-vdW", "program": "VASP 6.6.1", "run_in": "optB88-vdW", "by_quantity": ["Debye temperature, longitudinal speed of sound, transverse speed of sound: optB88-vdW, from the elastic constants"], "in_general": "The elastic constants, from strained cells in the ground state's own method, give the speeds and the Debye temperature. Cahill's model gives the conductivity of a glass, and Slack's formula a rough one for the crystal, with no scattering calculated and the anharmonicity guessed from Poisson's ratio. In our test on 51 measured crystals, with r²SCAN's elastic constants, Slack's was typically off by a factor of 2.6, either way. The ground state's own program gives the stresses. Our own scripts fit the elastic constants to them, and apply the published formulas."}, "structure": {"cell": {"a": 7.026, "c": 17.183}, "sites": [["K", "3a", 0, 0, 0], ["Al", "9d", 0.5, 0, 0.5], ["H", "18h", 0.1362, 0.8638, 0.5538], ["S", "6c", 0, 0, 0.3054], ["O", "6c", 0, 0, 0.3912], ["O", "18h", 0.116, 0.884, 0.7242], ["O", "18h", 0.1262, 0.8738, 0.14]], "relaxed_in": "optB88-vdW", "starting_structure": "a measured one from the Crystallography Open Database"}, "values": {"longitudinal_sound_speed_of_a_polycrystal_in_km/s": 7.02, "shear_sound_speed_of_a_polycrystal_in_km/s": 4.37, "Debye_mean_of_the_sound_speeds_in_km/s": 4.74, "highest_sound_speed_in_any_direction_in_km/s": 8.2, "lowest_sound_speed_in_any_direction_in_km/s": 3.86, "acoustic_impedance_of_a_polycrystal_in_MRayl": 19.7, "Debye_temperature_from_the_elastic_constants_in_K": 668, "least_lattice_thermal_conductivity_at_300_K_by_Cahill's_model_in_W/(m_K)": 1.51, "lattice_thermal_conductivity_at_300_K_by_Slack's_formula_in_W/(m_K)": 8.4}, "notes_on_the_results": {"notes": ["Sound, from the elastic constants by VASP's optB88-vdW: in a polycrystal 7.02 km/s lengthwise and 4.37 in shear, from a bulk modulus of 66.9 GPa, a shear modulus of 53.6 GPa and a density of 2.81 g/cm³. Its acoustic impedance is 19.7 MRayl.", "The three waves' speeds in km/s are 8.18, 5.02 and 4.08 along a; 5.23, 4.12 and 4.12 along c. Over all directions they range from 3.86 to 8.20.", "Debye temperature: 668 K, from a mean speed of 4.74 km/s, which is over the single crystal's directions and weights the slowest waves most.", "Cahill's model gives 1.51 W/(m K) at 300 K for the conductivity that its lattice would have as a glass, which is roughly the least that it could have.", "Slack's formula gives 8.4 W/(m K) at 300 K, for 26 atoms in the primitive cell and a Grüneisen parameter of 1.23, which is only guessed from Poisson's ratio, 0.18. No scattering of phonons was calculated."]}, "run_times": {"this_calculation": ["The learned potential PET-OMat, finite-difference Hessian to precondition DFT's relaxation, 5 runs (26 atoms): 9 to 15 s each on 4 vCPUs (AMD EPYC), summing to 65 s.", "VASP, optB88-vdW relaxation in a fixed cell for the elastic constants, 5 runs (26 atoms, 4×4×4 k-mesh): from 2.2 min (2 steps) to 5.0 min (4 steps) on 32 vCPUs, summing to 20 min.", "Together these used 11 vCPU-hours."]}}